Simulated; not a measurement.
{"material": "amorphous Ge₁₆Se₅₀Te₃₄", "nominal_atomic_percent": {"Ge": 16.0, "Se": 50.0, "Te": 34.0}, "how_its_cells_were_made": "A learned potential (a NEP) cooled 6 melts of about 100 atoms (starting temperature 1200 K) at 0.7 K/ps, under 0.3 GPa, and another, PET-MAD, annealed them. VASP, in r²SCAN+rVV10 without spin, then relaxed each glass's atoms and volume at 0 K. The melts were cooled under a load, which was chosen to bring six trial glasses near their measured densities. So fast a quench leaves more disorder than a real glass has, and the composition may really crystallise or unmix.", "cell": "Number 5 of 6. One cell's values scatter about the glass's.", "atoms_in_the_cell": {"Ge": 16, "Se": 50, "Te": 34}, "structure": {"method": "A learned potential's quench, last relaxed in r²SCAN+rVV10 by our DFT code.", "cubic_cell_side_angstrom": 14.824, "positions_angstrom": {"Ge": [[0.61, 9.58, 5.62], [5.93, 9.91, 10.04], [13.06, 6.64, 6.6], [13.11, 1.94, 11.4], [5.81, 13.02, 8.43], [11.84, 8.87, 13.23], [1.89, 2.2, 11.24], [6.44, 10.76, 13.51], [11.51, 8.08, 9.69], [5.62, 7.55, 11.85], [0.41, 13.88, 10.64], [2.19, 6.73, 7.04], [8.07, 13.61, 0.15], [13.33, 10.78, 10.56], [4.81, 5.15, 6.41], [3.41, 0.1, 8.92]], "Se": [[9.96, 14.58, 13.79], [6.5, 1.79, 12.04], [12.2, 5.17, 4.87], [12.94, 12.63, 5.31], [13.8, 8.54, 9.91], [11.75, 13.54, 0.03], [4.77, 2.78, 6.38], [7.03, 5.9, 5.86], [3.86, 5.86, 8.49], [3.3, 6.28, 4.98], [12.12, 11.6, 8.68], [1.12, 11.86, 5.35], [5.17, 10.77, 7.97], [8.24, 14.17, 2.47], [6.55, 8.41, 13.88], [0.21, 6.63, 3.42], [1.19, 14.25, 8.44], [0.71, 11.53, 10.91], [9.66, 11.56, 5.33], [11.88, 11.09, 12.42], [1.84, 0.02, 12.26], [8.2, 11.25, 0.21], [13.78, 1.63, 5.32], [14.8, 2.85, 10.0], [11.08, 2.89, 10.67], [1.37, 1.7, 5.62], [4.85, 5.39, 12.11], [7.18, 7.87, 10.02], [10.84, 9.06, 0.52], [4.54, 14.33, 6.91], [7.19, 11.47, 11.33], [6.06, 14.29, 14.05], [12.94, 14.41, 10.93], [3.36, 11.02, 4.86], [14.15, 8.19, 13.57], [0.16, 5.51, 7.48], [14.19, 11.32, 1.96], [10.56, 7.44, 11.81], [10.34, 10.1, 9.05], [2.23, 3.49, 13.2], [1.49, 8.65, 3.59], [1.39, 1.77, 1.59], [1.93, 9.01, 7.51], [3.99, 9.14, 11.15], [3.49, 2.42, 9.46], [5.46, 4.73, 1.74], [11.27, 6.27, 8.19], [13.5, 1.95, 13.72], [8.17, 13.22, 8.02], [4.76, 13.69, 10.46]], "Te": [[6.74, 2.43, 4.83], [10.03, 3.49, 13.95], [0.11, 10.94, 14.39], [8.87, 2.54, 6.78], [3.63, 11.67, 2.33], [12.91, 9.12, 5.86], [6.15, 9.46, 4.21], [7.35, 3.96, 13.02], [3.82, 0.94, 0.97], [4.2, 12.05, 14.08], [12.63, 0.16, 7.06], [9.02, 14.61, 9.96], [4.09, 6.9, 1.28], [11.86, 2.77, 8.19], [9.35, 1.66, 2.27], [4.39, 14.27, 3.14], [11.1, 13.06, 3.7], [7.2, 11.9, 4.78], [2.57, 9.63, 14.47], [7.78, 5.6, 2.33], [7.05, 1.75, 9.49], [6.58, 8.27, 6.7], [1.57, 5.98, 1.15], [12.74, 0.29, 1.91], [13.16, 4.38, 14.71], [7.84, 4.28, 8.89], [13.87, 5.72, 12.43], [0.35, 13.74, 1.99], [1.57, 3.27, 3.66], [2.09, 5.82, 12.26], [10.81, 6.86, 3.62], [10.57, 1.09, 4.76], [12.77, 7.6, 1.72], [9.17, 5.98, 14.76]]}}, "density": {"method": "The volume that VASP's r²SCAN+rVV10 gave after the learned potential's quench.", "known_error": "It was about 4% under the measured density in 32 chalcogenide glasses and films.", "g_per_cm3": 4.82}, "thermal_conductivity": {"method": "Calculated by the harmonic theory of Allen and Feldman, in r²SCAN+rVV10 without spin, by our plane-wave PAW DFT code. That relaxed the cell's atoms again at its volume, to 0.003 eV/Å, and found its force constants by perturbation theory, at 300 eV and Γ. They were interpolated to 4×4×4 wavevectors. The long-ranged forces of the Born charges are left out in this cell, where the filled and empty levels at that k-point, which may be a defect's, lie within 0.5 eV, and the levels there are smeared by 0.05 eV. A mode's diffusivity sums its couplings to the others by the heat flux, and we gave that sum's delta function a Gaussian's standard deviation of 0.33 meV, which is four spacings of the lower half of the modes. The modes have Bose–Einstein statistics, and the structure is frozen at every temperature. Anharmonicity, the long free paths of sound waves, any electrons' heat and a film's interfaces are left out.", "known_error": "It usually reads low, and it failed its check on changes. For about 35 chalcogenide glasses and films at room temperature, it gave a median of about 0.75 of the measured value, and 0.6 to 1.15 for eight in ten. Most bulk selenides read about 0.7, as did Ge₂Sb₂Te₅, the best-measured film, while one laboratory's films and two Te-rich glasses mostly read high. It followed the changes among bulk Ge–Ga–Se glasses, but among like tellurides it did worse than assuming none. Other temperatures are unchecked, and many such glasses soften or crystallise below 600 K.", "at_300_k_w_per_m_k": 0.122, "along_x_y_and_z_at_300_k_w_per_m_k": [0.126, 0.125, 0.116], "by_temperature_w_per_m_k": {"100 K": 0.115, "150 K": 0.119, "200 K": 0.121, "250 K": 0.122, "300 K": 0.122, "400 K": 0.123, "500 K": 0.123, "600 K": 0.123}}, "run_times": ["r²SCAN+rVV10 relaxation, perturbation theory and Allen–Feldman sums in our DFT code (100 atoms): 3,701 s on 16 vCPUs (AMD EPYC)."]}